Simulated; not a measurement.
{"formula": "Pt12AgZn3", "space_group": "P4/mmm", "property": "Bader charges", "method": {"name": "r²SCAN, with Bader's analysis of the density", "program": "our DFT code", "known_error": "In our tests on over 100 crystals, our DFT code's and VASP's mean charges of an element differed by 0.01 e in the median, and by about 0.3 e at most, in perchlorates, where our DFT code's match a calculation with all the electrons."}, "notes": ["Sites are numbered by element in the order of the structure's list, and are given only where an element's atoms differ by 0.05 e or more.", "A Bader charge is not an oxidation state: in a salt it's usually smaller, and in an alloy it also counts how the atoms share the space.", "Our own script averages the atoms' charges, and gives any maximum of the density on a bond between two like atoms of a non-metal or metalloid to those atoms.", "Electrons between the atoms, as in an electride, count as an atom's unless the density has a maximum there.", "The values leave out spin–orbit coupling."], "structure": {"cell": {"a": 3.919, "c": 15.621}, "sites": [["Pt", "1a", 0, 0, 0], ["Pt", "1b", 0, 0, 0.5], ["Pt", "2g", 0, 0, 0.2529], ["Pt", "4i", 0, 0.5, 0.1303], ["Pt", "4i", 0, 0.5, 0.3763], ["Ag", "1c", 0.5, 0.5, 0], ["Zn", "1d", 0.5, 0.5, 0.5], ["Zn", "2h", 0.5, 0.5, 0.2529]], "relaxed_in": "r²SCAN", "starting_structure": "a calculated one from the Alexandria database"}, "values": {"mean_charges_e": {"Pt": -0.23, "Ag": 0.35, "Zn": 0.82}, "charges_of_unlike_sites_e": {"Pt1": -0.16, "Pt2": -0.27, "Pt3": -0.24, "Pt4": -0.2, "Pt5": -0.27}, "mean_basin_volumes_Å3": {"Pt": 16.5, "Ag": 13.3, "Zn": 9.7}}, "ground_state": {"method": "r²SCAN", "program": "our DFT code", "energy_above_hull_meV_per_atom": 18, "magnetic_order": "none"}, "run_times": {"this_property": ["Our DFT code, r²SCAN single point with Bader charges (16 atoms, 864 k-points): 46 s on 16 vCPUs (Intel Xeon)."]}}